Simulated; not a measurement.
{"material": "amorphous B₃₃Si₃₁Ca₂₇Al₉ oxide", "nominal_atomic_percent": {"Al": 3.57, "B": 13.1, "Ca": 10.71, "O": 60.32, "Si": 12.3}, "how_its_cells_were_made": "The learned potential PET-MAD-S 1.6 cooled 6 melts of about 98 atoms (starting temperature 3700 to 4200 K) at 100 to 120 K/ps, with its pressure corrected to DFT's, to 45% of their starting temperature, and then to 300 K in a few ps. VASP, in r²SCAN+rVV10 without spin, then relaxed each glass's atoms and volume at 0 K. Springs kept the hot anions from pairing. So fast a quench leaves more disorder than a real glass has, and the composition may really crystallise or unmix.", "cell": "Number 3 of 6. One cell's values scatter about the glass's.", "atoms_in_the_cell": {"Al": 3, "B": 13, "Ca": 10, "O": 58, "Si": 12}, "structure": {"method": "A learned potential's quench, last relaxed in r²SCAN+rVV10 by our DFT code.", "cubic_cell_side_angstrom": 10.828, "positions_angstrom": {"Al": [[4.67, 10.25, 8.75], [6.39, 4.36, 1.02], [1.66, 2.16, 0.34]], "B": [[10.7, 9.52, 8.75], [7.75, 8.84, 4.59], [4.92, 5.73, 5.87], [9.69, 0.69, 7.54], [10.78, 2.52, 9.18], [4.12, 2.59, 3.61], [2.76, 9.48, 4.63], [4.24, 10.52, 0.61], [8.61, 4.69, 2.47], [8.95, 10.61, 3.51], [9.23, 3.53, 4.43], [8.5, 1.41, 5.35], [6.96, 1.82, 0.61]], "Ca": [[2.38, 7.73, 7.39], [9.55, 4.04, 7.34], [0.65, 9.26, 1.28], [6.44, 0.93, 3.09], [1.41, 5.41, 10.17], [6.12, 3.2, 6.17], [10.56, 9.57, 5.57], [8.98, 0.59, 10.21], [8.53, 6.9, 0.23], [7.48, 7.12, 6.77]], "O": [[6.26, 2.66, 1.43], [9.63, 0.89, 6.1], [10.44, 9.66, 10.05], [9.55, 6.26, 7.11], [2.3, 9.98, 3.4], [0.09, 8.25, 8.12], [6.5, 8.1, 4.66], [0.16, 1.8, 10.35], [5.09, 10.68, 10.43], [5.98, 9.99, 7.63], [7.17, 0.99, 5.92], [5.29, 2.52, 4.22], [1.59, 3.76, 1.1], [10.74, 10.52, 7.79], [8.95, 3.51, 3.09], [3.15, 1.59, 3.81], [8.67, 5.81, 3.25], [8.93, 7.96, 4.53], [4.49, 7.47, 0.39], [8.65, 1.06, 3.95], [8.3, 7.72, 8.88], [6.22, 5.51, 5.84], [6.06, 4.56, 10.17], [3.83, 3.53, 2.64], [4.33, 0.3, 1.88], [3.6, 0.63, 8.11], [0.37, 3.75, 8.94], [7.99, 9.36, 6.01], [8.43, 2.91, 5.37], [2.74, 5.67, 8.29], [3.13, 9.68, 0.5], [4.16, 9.46, 4.79], [5.69, 5.66, 1.9], [1.93, 9.01, 5.55], [4.07, 4.68, 6.16], [1.86, 7.62, 10.53], [7.15, 2.15, 10.08], [9.96, 7.63, 1.92], [4.33, 7.0, 5.66], [1.49, 5.2, 6.14], [0.21, 6.61, 4.19], [10.2, 6.23, 9.78], [3.78, 8.71, 8.94], [5.1, 2.75, 8.43], [7.76, 9.81, 3.55], [3.0, 5.81, 1.71], [1.76, 0.91, 1.56], [4.4, 7.59, 3.05], [1.66, 4.51, 3.62], [7.42, 3.78, 7.99], [2.99, 2.33, 10.06], [8.14, 4.75, 1.21], [10.17, 10.16, 3.27], [7.57, 0.73, 1.1], [10.29, 4.18, 4.99], [8.41, 0.11, 8.05], [9.88, 1.93, 8.27], [2.67, 3.04, 7.49]], "Si": [[7.3, 10.53, 6.94], [2.85, 0.5, 2.66], [4.44, 6.61, 1.76], [6.46, 3.37, 9.17], [0.73, 5.18, 4.72], [3.55, 2.16, 8.57], [3.29, 8.28, 10.45], [9.75, 7.07, 8.5], [2.51, 4.37, 2.27], [4.91, 8.05, 4.51], [2.71, 4.61, 7.1], [9.66, 7.08, 3.38]]}}, "density": {"method": "The volume that VASP's r²SCAN+rVV10 gave after the learned potential's quench.", "known_error": "It was 4% from the measured density (root mean square) in 45 oxide glasses and dense films.", "g_per_cm3": 2.47}, "thermal_conductivity": {"method": "Calculated by the harmonic theory of Allen and Feldman, in r²SCAN+rVV10 without spin, by our plane-wave PAW DFT code. That relaxed the cell's atoms again at its volume, to 0.003 eV/Å, and found its force constants by perturbation theory, at 500 eV and Γ. They were interpolated to 4×4×4 wavevectors, with the long-ranged forces of the Born charges. A mode's diffusivity sums its couplings to the others by the heat flux, and we gave that sum's delta function a Gaussian's standard deviation of 1.6 meV, which is four spacings of the lower half of the modes. The modes have Bose–Einstein statistics, and the structure is frozen at every temperature. Anharmonicity, the long free paths of sound waves, any electrons' heat and a film's interfaces are left out.", "known_error": "It usually reads low, and it failed its check on films. For about 55 bulk oxide glasses at room temperature, it gave a median 0.8 of the measured value, and 0.65 to 1.1 for eight in ten. About a quarter of those were measured as diffusivities, which we multiplied by our own heat capacities. For 19 oxide and nitride films the median was 0.8 too, but that range was 0.5 to 1.6, and it predicted the changes between one laboratory's films no better than assuming none. In–Zn and In–Ga–Zn oxides read 0.45 to 0.75, and no oxide of Hf or Zr could be checked. Other temperatures are nearly unchecked, and the cold values can be much lower still, as Si₃N₄'s was at 100 K.", "at_300_k_w_per_m_k": 0.791, "along_x_y_and_z_at_300_k_w_per_m_k": [0.718, 0.844, 0.811], "by_temperature_w_per_m_k": {"100 K": 0.435, "150 K": 0.58, "200 K": 0.675, "250 K": 0.741, "300 K": 0.791, "400 K": 0.859, "500 K": 0.902, "600 K": 0.93}}, "dielectric_response": {"method": "Perturbation theory in r²SCAN+rVV10 by our DFT code, on a shifted 2×2×2 mesh, with the ions' part from the harmonic modes at Γ. One soft mode can dominate that part in a cell.", "known_error": "These weren't themselves checked against measurements. In 356 oxide cells both constants were a median 2% above those of a method in VASP, whose static constant erred by about 25% against measured oxides. That one was 1.6 to 1.8 times too high for five of nine films with much La or Zr, and only 0.4 to 0.6 of the four highest measured constants, those of Nb₂O₅, SrTa₂O₆, LaLuO₃ and a bismuth borate.", "electronic_dielectric_constant": 2.43, "static_dielectric_constant": 7.32, "mean_born_charges_e": {"Al": 2.64, "B": 2.15, "Ca": 2.34, "O": -1.67, "Si": 3.12}}, "run_times": ["r²SCAN+rVV10 relaxation, perturbation theory with a field and Allen–Feldman sums in our DFT code (96 atoms): 348 s on 16 vCPUs (AMD EPYC)."]}